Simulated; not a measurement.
{"formula": "KZn2AcF8", "space_group": "I-4", "property": "relaxed structure and formation energy", "method": {"name": "r²SCAN", "program": "dft", "known_error": "On oxides and halides in our tests, it missed measured formation enthalpies by 0.07 eV per atom and volumes by 1% on average."}, "notes": ["A learned potential took the relaxation's first steps, and DFT finished it. No distortion of lower symmetry was looked for, except any that an order of spins or orbitals brings, so the crystal may be unstable against one.", "The values with spin–orbit coupling rest on a further run, with no atom moved. All the others leave it out.", "The hull is built from a list of measured and predicted phases of these elements, in the same method. Most of those were relaxed by a learned potential and then loosely by DFT, which in a few left the potential's cell as it was.", "A label such as Zn1 counts that element's sites, in the structure's order.", "The formation energy is relative to bcc K, hcp Zn, fcc Ac and F₂ molecules.", "Our list of phases has no other structure of this formula, so none was compared.", "Actinium has no stable isotope, so this crystal is radioactive.", "The gap of a halide in r²SCAN is typically 25 to 35% too narrow, by our tests."], "values": {"formation_energy_eV_per_atom": -3.281, "energy_above_hull_meV_per_atom": 74, "cohesive_energy_eV_per_atom": 4.48, "band_gap_eV": 5.87, "gap_is_direct": true, "least_direct_gap_eV": 5.87, "density_g_per_cm3": 4.88, "volume_Å3_per_atom": 15.56, "magnetic_order": "none", "formation_energy_with_spin_orbit_eV_per_atom": -3.279, "band_gap_with_spin_orbit_eV": 5.87, "least_direct_gap_with_spin_orbit_eV": 5.87, "dimensions_of_bonding": 3, "is_polar": false, "nearest_neighbours_Å": {"Zn–F": 1.91, "Ac–F": 2.5, "K–F": 2.66}, "neighbours": {"K": "8 F (4 at 2.66 and 4 at 2.67 Å) [KF₈ triangular dodecahedron]", "Zn1": "4 F at 1.92 Å [ZnF₄ tetrahedron]", "Zn2": "4 F at 1.91 Å [ZnF₄ tetrahedron, angles 103 to 122°]", "Ac": "8 F (4 at 2.50 and 4 at 2.53 Å) [AcF₈ triangular dodecahedron]", "F1": "1 Zn at 1.92 Å, 1 Ac at 2.53 Å and 1 K at 2.67 Å", "F2": "1 Zn at 1.91 Å, 1 Ac at 2.50 Å and 1 K at 2.66 Å"}, "shortest_distances_of_other_pairs_Å": {"K–Zn": 3.94, "Zn–Ac": 3.94}, "lowest_mixture_of_other_formulas": [{"formula": "KZnF3", "space_group": "Pm-3m", "share_of_atoms": 0.417, "formation_energy_eV_per_atom": -2.836, "structure_is_from": "the Materials Project"}, {"formula": "AcF3", "space_group": "P6_3cm", "share_of_atoms": 0.333, "formation_energy_eV_per_atom": -4.577, "structure_is_by_analogy": true}, {"formula": "ZnF2", "space_group": "P4_2/mnm", "share_of_atoms": 0.25, "formation_energy_eV_per_atom": -2.591, "structure_is_from": "the Materials Project"}], "energy_above_that_mixture_meV_per_atom": 74}, "structure": {"cell": {"a": 5.568, "c": 12.045}, "sites": [["K", "2a", 0, 0, 0], ["Zn", "2b", 0, 0, 0.5], ["Zn", "2c", 0, 0.5, 0.25], ["Ac", "2d", 0, 0.5, 0.75], ["F", "8g", 0.1444, 0.2447, 0.5901], ["F", "8g", 0.1634, 0.7528, 0.1735]], "relaxed_in": "r²SCAN", "before_relaxation": {"source": "a calculated one from the Alexandria database", "space_group": "I-4", "cell": {"a": 5.665, "c": 12.218}, "sites": [["K", "2a", 0, 0, 0], ["Zn", "2b", 0, 0, 0.5], ["Zn", "2c", 0, 0.5, 0.25], ["Ac", "2d", 0, 0.5, 0.75], ["F", "8g", 0.1371, 0.2519, 0.5892], ["F", "8g", 0.1633, 0.7566, 0.1769]]}}, "notes_on_the_results": {"notes": ["Through its 4 F, each Zn shares corners with 4 Ac. Through its 8 F, Ac shares corners with 8 Zn. That count leaves out K.", "No moments survive from a start with parallel spins.", "The band gap is direct, at Γ."]}, "run_times": {"relaxation_and_ground_state": ["The learned potential PET-MAD, first guess at the structure, which DFT may not use (12 atoms): 9 s on 4 vCPUs (Intel Xeon).", "r²SCAN single point, 3 runs (12 atoms): from 11 s (32 k-points) to 62 s (4×4×4 k-mesh, spin-polarised) on 4 vCPUs (Intel Xeon), summing to 2.2 min.", "r²SCAN relaxation (12 atoms, 4×4×4 k-mesh, 8 steps): 91 s on 4 vCPUs (Intel Xeon).", "r²SCAN single point with band energies, 2 runs (12 atoms, 4×4×4 k-mesh): 15 s (bands at 3 k-points) and 25 s (bands at 49 k-points) on 4 vCPUs (Intel Xeon).", "r²SCAN+SOC single point with band energies (12 atoms, 32 k-points, bands at 9 k-points): 27 s on 16 vCPUs (Intel Xeon).", "Together these used 25 vCPU-minutes."]}}